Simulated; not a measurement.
{"material": "amorphous SiO₂/largely crystalline HfO₂ with an oxide layer of W", "family": "dipole layers between amorphous silica and largely crystalline hafnia", "design": {"dopant": "W", "codopant": null, "share": 50}, "added_cations_1e14_per_cm2": {"W": 7.26}, "method": "Learned potentials made this structure. NEP89 quenched the two films, and PET-MAD relaxed them, and then, with every mass set to 25 u, melted the middle of the stack at 5000 K, held it at 3200 K for 4.5 ps, cooled it to 1400 K in 9 ps and then to 100 K, and relaxed it. r²SCAN at 500 eV (PAW, Γ point, dipole correction) then relaxed it for up to 12 steps, towards 0.12 eV/Å. Atoms tagged 0 stayed where the potentials put them, and those tagged 2 moved as one body. The undoped stacks' and crystalline oxides' values were calculated beforehand in the DFT code, with the same PAW files. A threshold shift is the vacuum step of a blank, which is the same stack with a layer of HfO₂, less this stack's.", "check_against_measurements": "This method missed its check: for six elements, differences between mean shifts were 0.32 V off, where 0.25 was allowed and predicting no change gives 0.44. That supports a large change's direction, and not its size. The other quantities are unchecked. No measured shift was compared for W.", "limits": "There is no silicon channel, gate metal or fixed charge, and the layer was put at the interface by hand. The potentials have no explicit long-range electrostatics. PET-MAD's energies favour large dipoles more than r²SCAN's do, so it probably exaggerates differences between layers. The slab's free faces can set its gap. The melt's height is fixed by an assumed volume for each oxide, which the added thickness mostly repeats.", "note": "This is one small glass. Its step scatters from glass to glass by 0.6 to 1.2 V, depending on the layer, so only the mean of many is a prediction. A state's shares are as the DFT code divides it among the atoms, and another division would give other shares.", "zero_of_the_shifts": "The blank only adds HfO₂ to HfO₂, which should shift nothing, yet its vacuum step lies 0.26 ± 0.05 V from that of the stack with no layer, for an unknown cause. So the zero of these shifts is unsure by about that much, and those from the blank were mostly more negative than the measured ones. This layer's mean shift is negative from the blank and positive from the stack with no layer, so the calculation doesn't show which way it moves a threshold.", "threshold_shift_of_all_cells_V": {"mean": -0.239, "standard_error": 0.08, "cells": 127, "mean_from_the_stack_with_no_layer": 0.022}, "r2SCAN": {"vacuum_step_hafnia_less_silica_eV": -0.994, "slab_gap_eV": 2.707, "highest_filled_state_shares": {"O": 0.95, "Si": 0.0, "Hf": 0.05, "W": 0.0}, "lowest_empty_state_shares": {"O": 0.36, "Si": 0.0, "Hf": 0.05, "W": 0.59}, "threshold_shift_V": -0.421, "largest_force_left_eV_per_angstrom": 0.118, "dopants": {"W": {"effective_coordination_number": 4.5, "oxygen_bond_angstrom": 1.831, "share_of_its_oxygens_on_Si": 0.12, "share_of_its_oxygens_on_Hf": 0.52}}, "Si_O_Si_bridges": 45, "oxygens_on_one_Si": 6, "O_O_bonds": 0}, "structure_from_the_learned_potentials": {"cell_angstrom": [10.5, 10.5, 31.0], "elements": "O O O O O Si Si O Si Si Si O Si Si O O O Si O Si Si O O Si Si Si O O O O O Si O O O O O O O O Si O O O Si O O O O O O O O Si O O O Si Si O Si Si Si O Si O Si O O O O O Hf O O O Hf O Hf O O O O O O O Hf O O O Hf Hf O O O O Hf O O O O O O Hf Hf O Hf O Hf O O Hf O O Hf Hf O O Hf O Hf O Hf O Hf O Hf O O Hf O Hf O O Hf O O O O O O O Hf Hf O O O O O W W O O W O W O O W O O O O O W W O O O O W O O O O O", "tags": "10101100000011110010110100110001001100111010000101011100101101001011011021122222121211221221222121211111111222211122211221121112221212122121121111111111111111111111111111111111", "positions_angstrom": [[8.339, 5.967, 12.388], [6.463, 9.793, 5.42], [9.073, 3.452, 12.867], [7.145, 3.904, 5.801], [5.889, 5.176, 12.651], [9.404, 0.709, 9.205], [5.062, 9.721, 6.258], [4.737, 3.018, 6.344], [2.286, 0.317, 6.338], [1.471, 7.931, 7.607], [6.609, 5.971, 8.693], [3.157, 4.156, 8.074], [1.388, 6.322, 11.638], [9.359, 4.793, 11.994], [1.386, 8.226, 9.17], [0.132, 9.483, 17.846], [5.326, 6.929, 8.319], [5.747, 4.28, 6.536], [2.416, 6.67, 12.866], [3.699, 2.698, 7.534], [0.787, 8.989, 10.45], [5.17, 3.344, 10.93], [3.79, 0.089, 5.702], [5.199, 3.73, 12.505], [8.681, 3.822, 6.369], [6.807, 9.943, 8.687], [10.022, 9.913, 9.99], [4.29, 9.138, 11.921], [4.597, 8.189, 6.148], [6.177, 4.528, 8.087], [0.676, 4.201, 8.713], [4.08, 2.36, 10.255], [8.748, 3.639, 7.989], [8.982, 10.395, 5.481], [0.39, 5.212, 12.264], [6.74, 6.004, 10.284], [1.889, 9.407, 7.049], [8.011, 6.479, 7.972], [9.876, 2.105, 9.884], [7.772, 0.684, 9.174], [2.151, 4.336, 9.371], [4.516, 2.015, 8.753], [3.674, 3.769, 13.045], [9.978, 0.842, 7.697], [9.97, 1.032, 6.081], [5.452, 10.163, 7.797], [8.366, 7.775, 5.658], [2.6, 3.072, 10.304], [2.732, 6.909, 7.354], [1.872, 9.927, 11.182], [0.962, 0.732, 5.474], [7.063, 8.007, 17.385], [4.03, 0.95, 10.977], [3.245, 10.383, 11.89], [9.45, 2.54, 5.722], [2.49, 1.681, 7.211], [6.472, 7.778, 12.246], [7.912, 9.303, 5.999], [5.912, 9.205, 11.723], [6.351, 9.316, 10.138], [9.066, 6.73, 6.713], [6.828, 6.255, 11.878], [4.341, 6.862, 7.009], [4.889, 5.607, 6.104], [6.476, 1.077, 13.854], [9.337, 5.275, 6.031], [9.756, 3.591, 9.239], [6.443, 10.424, 12.692], [0.046, 7.358, 7.043], [2.149, 5.672, 10.331], [9.168, 4.516, 10.418], [7.828, 9.237, 7.633], [9.529, 9.332, 24.04], [5.616, 5.78, 18.014], [10.052, 2.323, 18.078], [0.142, 0.582, 23.761], [6.861, 7.582, 25.131], [5.709, 2.332, 25.57], [4.27, 2.33, 24.051], [2.901, 9.324, 25.513], [3.926, 0.957, 20.049], [0.457, 5.833, 25.576], [9.184, 5.848, 21.785], [5.71, 5.836, 25.57], [0.072, 5.226, 17.881], [9.201, 2.402, 21.936], [6.862, 4.083, 25.136], [2.9, 5.827, 25.524], [9.335, 9.244, 21.874], [0.143, 4.081, 23.764], [9.526, 2.333, 24.043], [2.807, 7.547, 21.444], [2.864, 0.581, 23.565], [5.39, 4.08, 23.754], [2.901, 2.323, 25.529], [9.377, 8.65, 15.787], [9.528, 5.833, 24.039], [9.188, 0.687, 20.053], [0.458, 2.33, 25.58], [3.91, 3.885, 19.921], [4.161, 2.542, 21.911], [5.135, 2.14, 18.221], [0.952, 2.794, 14.152], [5.028, 5.708, 20.047], [10.36, 9.471, 20.049], [6.455, 0.448, 19.795], [0.01, 2.264, 20.319], [5.391, 7.579, 23.745], [4.272, 5.828, 24.05], [2.867, 7.568, 23.565], [8.148, 2.336, 25.508], [7.669, 7.764, 21.437], [3.857, 9.298, 21.934], [8.274, 8.883, 19.641], [1.61, 7.578, 25.15], [1.608, 4.077, 25.156], [8.117, 4.082, 23.551], [1.452, 9.045, 21.244], [10.386, 7.236, 17.18], [8.117, 0.586, 23.551], [6.858, 0.583, 25.134], [6.626, 5.968, 21.379], [7.797, 0.47, 21.492], [8.148, 9.333, 25.501], [10.457, 5.62, 20.178], [9.133, 3.979, 19.908], [2.566, 0.366, 21.414], [2.865, 4.07, 23.572], [0.458, 9.33, 25.577], [4.274, 9.329, 24.042], [0.183, 7.44, 19.231], [1.61, 0.578, 25.152], [1.149, 0.576, 19.906], [0.145, 7.583, 23.756], [7.782, 4.124, 21.401], [5.71, 9.332, 25.564], [8.149, 5.836, 25.503], [6.741, 9.343, 21.981], [8.119, 7.58, 23.548], [5.874, 8.104, 19.775], [8.738, 6.223, 16.46], [5.388, 0.582, 23.749], [2.547, 4.064, 21.479], [2.86, 2.399, 14.142], [4.007, 5.72, 21.924], [1.423, 9.102, 14.082], [6.611, 2.192, 21.534], [8.008, 1.355, 14.321], [5.918, 2.504, 13.303], [6.59, 9.389, 18.774], [9.52, 10.2, 16.613], [3.855, 8.151, 14.933], [3.046, 0.479, 16.889], [9.756, 2.046, 13.892], [10.241, 0.911, 15.512], [9.438, 3.831, 17.368], [1.147, 3.986, 19.984], [3.049, 0.666, 13.292], [7.328, 6.231, 17.701], [1.398, 6.998, 15.969], [5.624, 0.689, 15.2], [7.987, 0.042, 17.408], [10.155, 0.916, 12.702], [0.498, 7.671, 11.38], [2.287, 7.679, 14.46], [4.591, 1.186, 16.756], [7.678, 4.171, 17.584], [9.509, 3.495, 15.665], [1.44, 5.933, 21.525], [8.188, 6.358, 19.22], [5.132, 2.342, 20.269], [6.29, 3.913, 19.958], [5.36, 10.04, 17.621], [3.949, 2.648, 15.769], [3.502, 6.932, 19.725], [1.567, 2.239, 21.745]]}, "structure_after_r2SCAN": {"cell_angstrom": [10.5, 10.5, 31.0], "elements": "O O O O O Si Si O Si Si Si O Si Si O O O Si O Si Si O O Si Si Si O O O O O Si O O O O O O O O Si O O O Si O O O O O O O O Si O O O Si Si O Si Si Si O Si O Si O O O O O Hf O O O Hf O Hf O O O O O O O Hf O O O Hf Hf O O O O Hf O O O O O O Hf Hf O Hf O Hf O O Hf O O Hf Hf O O Hf O Hf O Hf O Hf O Hf O O Hf O Hf O O Hf O O O O O O O Hf Hf O O O O O W W O O W O W O O W O O O O O W W O O O O W O O O O O", "tags": "10101100000011110010110100110001001100111010000101011100101101001011011021122222121211221221222121211111111222211122211221121112221212122121121111111111111111111111111111111111", "positions_angstrom": [[8.298, 5.776, 12.445], [6.463, 9.793, 5.42], [9.139, 3.25, 12.796], [7.145, 3.904, 5.801], [5.843, 5.059, 12.652], [9.402, 0.687, 9.203], [5.062, 9.721, 6.258], [4.737, 3.018, 6.344], [2.286, 0.317, 6.338], [1.471, 7.931, 7.607], [6.609, 5.971, 8.693], [3.157, 4.156, 8.074], [1.34, 6.256, 11.627], [9.365, 4.652, 12.013], [1.401, 8.196, 9.174], [0.13, 8.855, 17.619], [5.326, 6.929, 8.319], [5.747, 4.28, 6.536], [2.408, 6.628, 12.804], [3.699, 2.698, 7.534], [0.729, 8.906, 10.444], [5.097, 3.211, 10.987], [3.79, 0.089, 5.702], [5.105, 3.63, 12.549], [8.681, 3.822, 6.369], [6.807, 9.943, 8.687], [10.006, 9.858, 9.937], [4.284, 8.976, 11.774], [4.597, 8.189, 6.148], [6.177, 4.528, 8.087], [0.676, 4.201, 8.713], [4.016, 2.273, 10.247], [8.748, 3.639, 7.989], [8.982, 10.395, 5.481], [0.379, 5.134, 12.294], [6.741, 5.925, 10.286], [1.889, 9.407, 7.049], [8.011, 6.479, 7.972], [9.893, 2.081, 9.872], [7.764, 0.678, 9.19], [2.147, 4.309, 9.366], [4.516, 2.015, 8.753], [3.593, 3.699, 13.12], [9.978, 0.842, 7.697], [9.97, 1.032, 6.081], [5.452, 10.163, 7.797], [8.366, 7.775, 5.658], [2.556, 3.017, 10.279], [2.732, 6.909, 7.354], [1.803, 9.784, 11.258], [0.962, 0.732, 5.474], [7.035, 7.314, 17.114], [3.908, 0.815, 10.854], [3.242, 10.218, 11.817], [9.45, 2.54, 5.722], [2.49, 1.681, 7.211], [6.482, 7.664, 12.226], [7.912, 9.303, 5.999], [5.908, 9.063, 11.642], [6.388, 9.205, 10.082], [9.066, 6.73, 6.713], [6.816, 6.124, 11.89], [4.341, 6.862, 7.009], [4.889, 5.607, 6.104], [6.372, 0.907, 13.774], [9.337, 5.275, 6.031], [9.763, 3.569, 9.231], [6.391, 10.333, 12.549], [0.046, 7.358, 7.043], [2.136, 5.628, 10.336], [9.183, 4.48, 10.42], [7.828, 9.237, 7.633], [9.389, 8.662, 23.842], [5.545, 5.116, 17.823], [9.989, 1.683, 17.884], [0.002, -0.087, 23.562], [6.72, 6.912, 24.933], [5.569, 1.662, 25.372], [4.129, 1.661, 23.852], [2.761, 8.654, 25.315], [3.91, 0.255, 19.887], [0.317, 5.163, 25.378], [9.071, 5.168, 21.577], [5.569, 5.166, 25.372], [0.066, 4.612, 17.756], [9.062, 1.761, 21.718], [6.721, 3.413, 24.938], [2.76, 5.157, 25.326], [9.221, 8.578, 21.655], [0.002, 3.411, 23.566], [9.386, 1.663, 23.845], [2.697, 6.9, 21.253], [2.724, -0.089, 23.367], [5.249, 3.411, 23.556], [2.76, 1.653, 25.331], [9.41, 7.976, 15.543], [9.388, 5.163, 23.841], [9.114, 0.023, 19.863], [0.317, 1.66, 25.382], [3.812, 3.238, 19.734], [3.998, 1.879, 21.725], [5.106, 1.511, 18.111], [0.932, 2.284, 13.994], [4.939, 5.085, 19.853], [10.29, 8.826, 19.832], [6.472, -0.28, 19.536], [-0.079, 1.601, 20.124], [5.25, 6.909, 23.547], [4.132, 5.159, 23.852], [2.727, 6.899, 23.366], [8.008, 1.666, 25.31], [7.575, 7.103, 21.214], [3.748, 8.632, 21.74], [8.235, 8.195, 19.378], [1.469, 6.908, 24.951], [1.467, 3.408, 24.958], [7.977, 3.412, 23.353], [1.35, 8.4, 21.055], [10.364, 6.614, 17.004], [7.977, -0.083, 23.353], [6.718, -0.087, 24.936], [6.512, 5.338, 21.202], [7.698, -0.206, 21.282], [8.008, 8.663, 25.303], [10.377, 4.977, 19.982], [9.048, 3.329, 19.671], [2.485, -0.285, 21.215], [2.724, 3.4, 23.374], [0.318, 8.66, 25.379], [4.134, 8.659, 23.844], [0.108, 6.807, 19.053], [1.469, -0.091, 24.954], [1.086, -0.067, 19.697], [0.005, 6.913, 23.557], [7.701, 3.484, 21.193], [5.569, 8.662, 25.365], [8.009, 5.166, 25.305], [6.632, 8.673, 21.736], [7.979, 6.91, 23.35], [5.819, 7.441, 19.502], [8.757, 5.535, 16.322], [5.247, -0.087, 23.55], [2.43, 3.414, 21.294], [2.863, 2.168, 14.094], [3.893, 5.058, 21.721], [1.608, 8.873, 14.464], [6.455, 1.49, 21.331], [7.885, 1.251, 14.215], [5.734, 2.352, 13.356], [6.572, 8.711, 18.5], [9.541, 9.55, 16.338], [3.996, 7.609, 15.038], [3.002, -0.179, 16.817], [9.671, 1.71, 13.738], [10.076, 0.344, 15.222], [9.4, 3.237, 17.249], [1.055, 3.329, 19.806], [3.16, 0.455, 13.247], [7.26, 5.545, 17.492], [1.443, 6.41, 15.855], [5.563, 0.326, 15.057], [8.003, -0.661, 17.127], [9.894, 0.608, 12.473], [0.404, 7.569, 11.335], [2.384, 7.348, 14.541], [4.508, 0.589, 16.644], [7.609, 3.512, 17.351], [9.58, 2.976, 15.546], [1.33, 5.287, 21.338], [8.071, 5.681, 19.039], [5.012, 1.724, 20.103], [6.208, 3.281, 19.796], [5.375, 9.432, 17.333], [3.772, 2.121, 15.815], [3.411, 6.298, 19.533], [1.437, 1.579, 21.56]]}, "run_times": ["melt and quench of 2 cells with the learned potential PET-MAD, 64 runs (176 atoms): 2,266 to 5,828 s each on 4 vCPUs (AMD EPYC, Intel Xeon).", "r²SCAN relaxation, 126 runs (176 atoms): 113 to 816 s each on 16 vCPUs (AMD EPYC, Intel Xeon).", "HSE06 single point, 4 runs (176 atoms): 574 to 992 s each on 16 vCPUs (AMD EPYC, Intel Xeon).", "r²SCAN relaxation (176 atoms): 554 s on 16 vCPUs (AMD EPYC)."]}